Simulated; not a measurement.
{"formula": "NiSe2", "space_group": "Pa-3", "property": "the elastic constants, and the bulk, shear and Young's moduli, in HSE06+D3", "method": {"name": "small strains in HSE06, starting from the crystal as relaxed in HSE06+D3", "program": "dft", "run_in": "HSE06+D3", "as_run": ["There are no reliable elastic constants in HSE06+D3. The different strains' stresses disagree too much to give reliable elastic constants."], "in_general": "The crystal is relaxed in HSE06, with D3 dispersion if its ground state is in HSE06+D3 or has layers, chains or molecules, and strained slightly along each independent direction, in its magnetic order. Each cell's atoms are relaxed on a coarse k-mesh, and r²SCAN's change of stress on a fine one corrects for that, except in magnetic, correlated or nearly gapless insulators. The moduli are Hill's means at 0 K. The DFT code relaxes the crystal and each strained cell's atoms, and gives the stresses. Our own scripts combine them and fit the constants."}, "caution": "Some of these results are doubtful; see the notes after them.", "structure": {"cell": {"a": 5.976}, "sites": [["Ni", "4a", 0, 0, 0], ["Se", "8c", 0.3868, 0.3868, 0.3868]], "relaxed_in": "HSE06+D3", "starting_structure": "a measured one from the Crystallography Open Database"}, "values": {"bulk_modulus_in_HSE06+D3_in_GPa": null, "shear_modulus_in_HSE06+D3_in_GPa": null, "Young's_modulus_in_HSE06+D3_in_GPa": null}, "notes_on_the_results": {"notes": ["There are no reliable elastic constants in HSE06+D3. The different strains' stresses disagree too much to give reliable elastic constants.", "A linear fit to the stresses all the same gives, in GPa, C₁₁ = 150, C₁₂ = 28.5, C₄₄ = 59.2 (atoms relaxed under strains of about 1%, averaged over magnetic domains). Hill's mean of those gives a bulk modulus of 69.0 GPa and a shear modulus of 59.8 GPa. These numbers may be far off, and don't count as results."], "on_the_method": {"caveats": ["D3's coefficients change steeply with this crystal's size, which may have given it a false cell, energy, modulus or magnetic order."]}}, "run_times": {"this_calculation": ["HSE06+D3 relaxation in a fixed cell for the elastic constants, 7 runs (12 atoms, 54 k-points, spin-polarised): from 9.4 min (2 steps) to 73 min (5 steps) on 16 vCPUs, summing to 3.1 h."]}}